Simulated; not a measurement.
{"formula": "SrRhSi3", "space_group": "I4mm", "property": "Bader charges", "method": {"name": "r²SCAN, with Bader's analysis of the density", "program": "our DFT code", "known_error": "In our tests on over 100 crystals, our DFT code's and VASP's mean charges of an element differed by 0.01 e in the median, and by about 0.3 e at most, in perchlorates, where our DFT code's match a calculation with all the electrons."}, "notes": ["Sites are numbered by element in the order of the structure's list, and are given only where an element's atoms differ by 0.05 e or more.", "A Bader charge is not an oxidation state: in a salt it's usually smaller, and in an alloy it also counts how the atoms share the space.", "Our own script averages the atoms' charges, and gives any maximum of the density on a bond between two like atoms of a non-metal or metalloid to those atoms.", "Electrons between the atoms, as in an electride, count as an atom's unless the density has a maximum there."], "structure": {"cell": {"a": 4.26, "c": 9.977}, "sites": [["Sr", "2a", 0, 0, 0], ["Rh", "2a", 0, 0, 0.3525], ["Si", "2a", 0, 0, 0.5964], ["Si", "4b", 0, 0.5, 0.2446]], "relaxed_in": "r²SCAN", "starting_structure": "a calculated one, made by putting other elements into a structure from the Materials Project or the Crystallography Open Database and relaxing it with the learned potential PET-OMat"}, "values": {"mean_charges_e": {"Sr": 1.35, "Rh": -1.37, "Si": 0.01}, "charges_of_unlike_sites_e": {"Si1": -0.33, "Si2": 0.18}, "mean_basin_volumes_Å3": {"Sr": 16.9, "Rh": 22.0, "Si": 17.2}}, "ground_state": {"method": "r²SCAN", "program": "our DFT code", "energy_above_hull_meV_per_atom": 0, "magnetic_order": "none"}, "run_times": {"this_property": ["Our DFT code, r²SCAN single point with Bader charges (5 atoms, 972 k-points): 15 s on 4 vCPUs (AMD EPYC)."]}}